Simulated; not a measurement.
{"formula": "Ca2NiRh3Sb4", "space_group": "P-4m2", "property": "relaxed structure and formation energy", "method": {"name": "r²SCAN", "program": "dft", "known_error": "On compounds other than oxides and halides in our tests, it missed measured formation enthalpies by 0.06 eV per atom and volumes by 1.6% on average. Its competing phases and elements may have used any of our builds. Put on one zero, their energies agreed within 0.13 meV per atom in nine of ten, but about one magnetic run in fifty ended in another state."}, "notes": ["A learned potential took the relaxation's first steps, and DFT finished it. No distortion of lower symmetry was looked for, except any that an order of spins or orbitals brings, so the crystal may be unstable against one.", "The values with spin–orbit coupling rest on a further run, with no atom moved. All the others leave it out.", "The hull is built from a list of measured and predicted phases of these elements, in the same method. Most of those were relaxed by a learned potential and then loosely by DFT, which in a few left the potential's cell as it was.", "In our tests the cohesive energies of 22 transition metals missed by 0.4 eV per atom on average, and a compound carries its elements' errors in proportion.", "The states at the Fermi level are averaged over about 0.1 eV.", "A label such as Rh1 counts that element's sites, in the structure's order.", "Our list of phases has no other structure of this formula, so none was compared."], "structure": {"cell": {"a": 4.507, "c": 10.388}, "sites": [["Ca", "2g", 0, 0.5, 0.2419], ["Ni", "1a", 0, 0, 0], ["Rh", "1b", 0.5, 0.5, 0], ["Rh", "2g", 0, 0.5, 0.6267], ["Sb", "1c", 0.5, 0.5, 0.5], ["Sb", "1d", 0, 0, 0.5], ["Sb", "2g", 0, 0.5, 0.8763]], "relaxed_in": "r²SCAN", "before_relaxation": {"source": "a calculated one from the Alexandria database", "space_group": "P-4m2", "cell": {"a": 4.517, "c": 10.597}, "sites": [["Ca", "2g", 0, 0.5, 0.2414], ["Ni", "1a", 0, 0, 0], ["Rh", "1b", 0.5, 0.5, 0], ["Rh", "2g", 0, 0.5, 0.6298], ["Sb", "1c", 0.5, 0.5, 0.5], ["Sb", "1d", 0, 0, 0.5], ["Sb", "2g", 0, 0.5, 0.8761]]}}, "values": {"formation_energy_eV_per_atom": -0.663, "energy_above_hull_meV_per_atom": 62, "cohesive_energy_eV_per_atom": 4.2, "band_gap_eV": 0.0, "states_at_fermi_level_per_eV_per_atom": 0.55, "unenhanced_sommerfeld_coefficient_mJ_per_K2_per_mol_of_atoms": 1.29, "density_g_per_cm3": 7.36, "volume_Å3_per_atom": 21.1, "magnetic_order": "none", "formation_energy_with_spin_orbit_eV_per_atom": -0.658, "band_gap_with_spin_orbit_eV": 0.0, "states_at_fermi_level_with_spin_orbit_per_eV_per_atom": 0.55, "dimensions_of_bonding": 3, "is_polar": false, "nearest_neighbours_Å": {"Ni–Sb": 2.59, "Rh–Sb": 2.59, "Ca–Ni": 3.37}, "neighbours": {"Ca": "2 Ni at 3.37 Å, 6 Rh (2 at 3.37 and 4 at 3.47 Å) and 8 Sb (4 at 3.41 and 4 at 3.50 Å) [1 more Sb at 3.80 Å]", "Ni": "4 Sb at 2.59 Å, 4 Rh at 3.19 Å and 4 Ca at 3.37 Å", "Rh1": "4 Sb at 2.59 Å, 4 Ni at 3.19 Å and 4 Ca at 3.37 Å", "Rh2": "5 Sb (1 at 2.59 and 4 at 2.61 Å) and 4 Ca at 3.47 Å", "Sb1 and Sb2": "4 Rh at 2.61 Å, 4 Sb at 3.19 Å and 4 Ca at 3.50 Å [distorted cuboctahedron]", "Sb3": "3 Rh at 2.59 Å, 2 Ni at 2.59 Å and 4 Ca at 3.41 Å [1 more Ca at 3.80 Å]"}, "lowest_mixture_of_other_formulas": [{"formula": "Ca4Rh7Sb6", "space_group": "Im-3m", "share_of_atoms": 0.698, "formation_energy_eV_per_atom": -0.829, "structure_is_from": "Alexandria"}, {"formula": "NiSb", "space_group": "P6_3/mmc", "share_of_atoms": 0.2, "formation_energy_eV_per_atom": -0.255, "structure_is_from": "the Materials Project"}, {"formula": "Ca5Sb4", "space_group": "Cmce", "share_of_atoms": 0.064, "formation_energy_eV_per_atom": -1.189, "structure_is_by_analogy": true}, {"formula": "RhSb2", "space_group": "P2_1/c", "share_of_atoms": 0.037, "formation_energy_eV_per_atom": -0.505, "structure_is_from": "the Materials Project"}], "energy_above_that_mixture_meV_per_atom": 62}, "notes_on_the_results": {"notes": ["The formation energy is relative to fcc Ca, ferromagnetic fcc Ni, fcc Rh and rhombohedral Sb.", "No lower state came from starting with parallel or opposed spins."]}, "run_times": {"relaxation_and_ground_state": ["The learned potential PET-OMat, first guess at the structure, which DFT may not use (10 atoms): 7 s on 4 vCPUs (Intel Xeon).", "r²SCAN single point, 8 runs: from 14 s (10 atoms, 144 k-points, light settings) to 69 s (20 atoms, 72 k-points, spin-polarised, light settings) on 4 vCPUs, summing to 4.4 min.", "r²SCAN single point (20 atoms, 72 k-points, spin-polarised, light settings): 25 s on 16 vCPUs (AMD EPYC).", "r²SCAN relaxation (10 atoms, 196 k-points, 5 steps): 15 s on 16 vCPUs (AMD EPYC).", "r²SCAN single point with band energies (10 atoms, 216 k-points, bands at 121 k-points): 17 s on 16 vCPUs (AMD EPYC).", "r²SCAN single point with density of states (10 atoms, 147 k-points, 1,176-point k-mesh for the density of states): 15 s on 16 vCPUs (AMD EPYC).", "r²SCAN+SOC single point with density of states (10 atoms, 147 k-points, 1,176-point k-mesh for the density of states): 51 s on 16 vCPUs (AMD EPYC).", "Together these used 51 vCPU-minutes."]}}